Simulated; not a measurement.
{"film": "amorphous In–Ga–Zn oxide (In:Ga:Zn = 5:1:3)", "defect": "one added H", "method": "Plane-wave PAW DFT in VASP 6.6.1, with the potentials In_d, Ga_d_GW, Zn, O and H, at 450 eV, in a periodic amorphous cell of about 72 metal atoms, made self-consistent at the one k-point (¼, ¼, ¼). Each run begins with a rough one in PBEsol, which in a charged cell gives a BRMIX warning, as it starts from neutral atoms. Every run is a single point at a structure that r²SCAN relaxed in our DFT code, in a cell that a learned potential had quenched. A defect's structure is a minimum from a search about one site. It needn't be the lowest there, nor its charge the stable one. The cell has one defect for about 100 O, and a uniform background cancels any charge. Its O are matched to the perfect film's by the least movement, which also names any vacant site, and a distance from the defect is from the nearest of that site and its H. r²SCAN and LAK are meta-GGAs, and HSE06 is a screened hybrid. A shift is a core electron's binding energy, as XPS sees it, less its element's mean in the perfect cell. An initial-state shift has no hole, and is that of the depth of r²SCAN's 1s level, for the metals too. A shift with the hole comes from the cost in total energy of taking an electron from one atom's O 1s, In 3d, Ga 2p or Zn 2p shell and out of the cell, while the valence electrons relax, without spin, and the atoms and the other core electrons are held. That cost less the 1s level's depth is set against its mean over eight O, or two atoms of that metal, drawn at random from the perfect cell, and the difference is added to the initial-state shift. A defect's cell is aligned with the perfect one on the levels of the half of the atoms that lie furthest from the defect. The atoms described are any hydroxyl's O, the nearest metal to any H on metal and, where electrons are trapped, the nearby metal or pair of metals whose spheres gain most s electrons in r²SCAN. Beside an H, those must also match the metals that hold the electrons in our DFT code. If that leaves no O or no metal, the most changed one is added, which is that within 4 Å whose 1s level the defect moves most, up or down. In, Ga and Zn count as bonded to O within 2.65, 2.35 and 2.5 Å, and to H within 2.45, 2.2 and 2.25, and H to O within 1.3.", "film's_making": "The film is modelled by 6 cubic, periodic and stoichiometric cells of 168 atoms, with no surface and no hydrogen of their own. A learned potential cooled each from a melt, at 10 K/ps from 1,900 to 700 K, at no pressure. 2 more of this film's cells were dropped for beginning to crystallise. r²SCAN relaxed the cells to zero pressure, though a cube keeps a shear stress of about 1 GPa, and aged them: it put a vacancy (neutral, and +2) or a proton at each O, or a hydride beside each metal atom, relaxed, undid that and relaxed again, and kept any form that was over 0.04 eV lower with no O–O or metal–metal bond. A wider search can still find lower ones. A sputtered or ALD film isn't made so, and its structure may differ.", "known_errors": "An initial-state shift can have the wrong sign beside a defect: in our first 450 or so defects, r²SCAN's hole added 0.4 to 1.0 eV at a hydroxyl, and took 0.3 to 1.0 eV from a metal with trapped electrons, 0.2 ± 0.1 from a hydride's metal and 0.1 ± 0.2 from an O beside a vacancy. Beside a charged defect that was alone, with no free carriers, the shifts would be roughly 0.2 eV higher for each positive charge and lower for each negative one, which can be 100% of them, and that isn't added. The few drawn atoms leave the zero of the shifts with a hole unsure by about 0.04 eV, or 8% of a shift of 0.5 eV. In five defects' cells, a cutoff of 600 eV or four k-points moved r²SCAN's shifts by at most 0.01 eV, or 2% of their mean size. Between gases, such shifts were within about 5% of those of PySCF with all electrons, though each metal had only two or three gases. No larger cell was tried, and no second code has repeated a film.", "lab_check": "Against hydroxyls' measured O 1s shifts in eight crystalline hydroxides and oxyhydroxides, r²SCAN's were 14% (0.16 eV) off on average, mostly too small, which passes our bar of 25%. LAK's and HSE06's were 12% off. In amorphous InGaZnO₄, ZnGa₂O₄ and ZnAl₂O₄, seven separations of O 1s from a metal's line, less the same in that metal's own oxide, were 92% (0.23 eV) off in r²SCAN, which misses that bar, though the sources themselves scatter by 0.1 to 0.3 eV. The shifts of metal–metal bonds in GaSe and InSe had the right sign and were 33% too small, but are too few for a test. No shift at a vacancy or a hydride was checked.", "series": "XPS shifts: added H atoms in amorphous In–Ga–Zn oxide (In:Ga:Zn = 5:1:3)", "cell": {"name": "cell 3, site 114", "atoms_with_no_defect": "In40 Ga8 Zn24 O96", "side_Å": 12.96, "film's_density_g/cm³": 6.31}, "charge": "−1", "hydrogen_is": "H on metal", "atoms_within_4_Å_of_the_defect_or_described_below,_by_their_numbers_in_this_cell,_xyz_in_Å": "H 168: 0.00 0.00 0.00; Zn 51: 1.37 -0.88 -0.39; In 18: -0.82 1.09 1.07; O 84: 0.15 -2.42 0.27; O 93: -1.69 0.77 -1.60; Zn 48: 0.08 1.60 -1.91; O 139: 0.75 -0.24 -2.41; O 89: 2.54 0.31 0.54; O 73: 0.44 2.61 -0.28; O 81: -2.13 -0.73 1.50; O 82: 0.15 0.83 2.89; In 7: -1.99 -2.43 0.22; In 28: -1.23 -0.81 -2.92; Zn 67: 0.78 -2.56 2.18; O 114: -2.64 2.07 1.00; In 13: 2.28 0.37 2.64; In 36: 2.62 2.43 0.08; O 140: 2.36 -2.39 -1.23; O 155: -2.24 -2.28 -1.92; Zn 62: 2.13 -1.37 -3.01", "about_this_form": ["This form came from a search for H on metal, which usually isn't the lowest at this charge: in r²SCAN a hydroxyl beside a metal–metal bond is often lower."], "atoms": [{"line": "O 1s of atom 89", "is": "the most changed O within 4 Å", "neighbours_(and_how_many_O_each_metal_has)": "Zn at 1.92 Å (4 O), In at 2.12 Å (6 O), In at 2.17 Å (6 O)", "from_the_defect_Å": 2.61, "in_the_perfect_film": "Zn at 1.86 Å (4 O), In at 2.18 Å (6 O), In at 2.27 Å (6 O), In at 2.33 Å (5 O)", "moved_from_there_Å": 1.12, "initial-state_shift_in_r²SCAN_eV": -0.79, "of_which_the_change_from_the_perfect_film_eV": -1.06, "shift_with_the_hole_eV": {"r²SCAN": -0.94, "LAK": -0.94, "HSE06": -0.98}}, {"line": "Zn 2p of atom 51", "is": "the nearest metal to an H on metal", "neighbours": "O at 1.92, 1.99, 2.07 and 2.21 Å; H at 1.68 Å; nearest metal Zn at 2.77 Å", "from_the_defect_Å": 1.68, "in_the_perfect_film": "O at 1.86, 1.94, 1.97 and 2.07 Å; nearest metal Zn at 2.69 Å", "moved_from_there_Å": 0.19, "initial-state_shift_in_r²SCAN_eV": 0.02, "of_which_the_change_from_the_perfect_film_eV": -0.14, "shift_with_the_hole_eV": {"r²SCAN": -0.29, "LAK": -0.33, "HSE06": -0.31}}], "other_atoms_within_4_Å": {"columns": "the atom (and its neighbours), its distance from the defect in Å, its initial-state shift in r²SCAN, and the change in that from the perfect film, in eV", "rows": ["In 18 (4 O and 1 H, was 6 O) 1.74 0.00 -0.35", "O 84 (In2Zn2) 2.44 0.00 -0.18", "O 93 (In2Zn, was In3Zn) 2.45 -0.57 -0.62", "Zn 48 (4 O) 2.50 -0.14 -0.34", "O 139 (InZn3) 2.54 0.08 -0.33", "O 73 (In3Zn) 2.66 0.06 -0.11", "O 81 (In3Zn) 2.71 -0.15 -0.22", "O 82 (In3) 3.02 -0.28 -0.02", "In 7 (5 O) 3.15 -0.24 0.03", "In 28 (5 O) 3.27 -0.43 -0.20", "Zn 67 (4 O) 3.45 -0.06 -0.04", "O 114 (In2Zn, was In3Zn) 3.50 -0.08 -0.01", "In 13 (6 O) 3.51 -0.42 -0.39", "In 36 (6 O, was 5 O) 3.57 -0.12 -0.44", "O 140 (In2Zn2) 3.58 -0.10 -0.11", "O 155 (In3Zn) 3.73 -0.36 0.01", "Zn 62 (4 O) 3.93 0.14 -0.10"]}, "initial-state_shifts_in_r²SCAN_of_the_cell's_96_O": {"mean_change_from_the_perfect_film_of_the_10_within_4_Å_eV": -0.27, "greatest_eV": {"here": 0.74, "at_the_same_sites_in_the_perfect_film": 0.79}, "number_over_+0.8_eV": {"here": 0, "at_the_same_sites_in_the_perfect_film": 0}}, "rough_addition_to_the_shifts_beside_the_defect_if_it_were_alone,_with_no_background_or_free_carriers,_as_a_point_charge_in_the_film's_calculated_static_permittivity_eV": -0.18, "mean_seconds_for_one_hole_on_16_vCPUs,_with_the_last_two_starting_from_r²SCAN's_orbitals": {"the start in PBEsol": 322, "r²SCAN": 494, "LAK": 555, "HSE06": 2396}, "run_times": ["r²SCAN ground state, with core levels and field gradients, in VASP, 2 runs (168 to 169 atoms): 543 to 672 s each on 16 vCPUs (AMD EPYC, Intel Xeon).", "single points with a core hole in r²SCAN, then LAK, then HSE06, in VASP, 2 runs (169 atoms): 3,139 to 4,400 s each on 16 vCPUs (AMD EPYC, Intel Xeon).", "LAK ground state, with core levels and field gradients, in VASP (169 atoms): 1,051 s on 16 vCPUs (AMD EPYC).", "HSE06 ground state, with core levels and field gradients, in VASP (169 atoms): 2,930 s on 16 vCPUs (AMD EPYC)."]}